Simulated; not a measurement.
{"title": "On fluorinated monoclinic ZrO₂(-111), with 18.0 F per nm², GaCl₃ hands one Cl to one Zr atom, and leaves with one of the surface's halogen atoms", "sort": "barrier of a ligand exchange", "process": "A model of a step in thermal atomic layer etching. Materials and reagents are varied systematically, so this pair needn't be a known or workable etch.", "equation": "F* + GaCl₃ → Cl* + GaFCl₂", "notation": "A star marks what is bound to the surface. Each gas is the one written molecule, though some would condense or form dimers, as those of Al and Ga do strongly.", "surface": "fluorinated monoclinic ZrO₂(-111), with 18.0 F per nm². The reacting atom is one of the top Zr atoms, chosen for its bonds to F. It starts with 5 F and 3 O as neighbours, of which 1 F is terminal. Only paths that hand the ligand to that atom were searched.", "series": [{"series": "On fluorides and fluorinated surfaces, GaCl₃ hands one Cl to a metal atom, and leaves with one of the surface's halogen atoms", "what_changes": "the surface", "here": "fluorinated monoclinic ZrO₂(-111), with 18.0 F per nm²"}, {"series": "On fluorinated monoclinic ZrO₂(-111), with 18.0 F per nm², a reagent hands one Cl to one Zr atom, and leaves with one of the surface's halogen atoms", "what_changes": "the reagent", "here": "GaCl₃"}, {"series": "On fluorinated monoclinic ZrO₂(-111), with 18.0 F per nm², MCl₃ hands one Cl to one Zr atom, and leaves with one of the surface's halogen atoms", "what_changes": "the central atom M", "here": "Ga"}, {"series": "On fluorinated monoclinic ZrO₂(-111), with 18.0 F per nm², GaL₃ hands one L to one Zr atom, and leaves with one of the surface's halogen atoms", "what_changes": "the ligand L", "here": "Cl"}], "method": {"slab": "The slab was cut from the bulk crystal, with 3 trilayers, of which the lowest is held. Some of the top layer's O were each exchanged for two F, at places that were sought with the learned potential PET-MAD and ranked in r²SCAN+rVV10. That layer is an oxyfluoride, with about a quarter of the F below the surface. Its back has the same ending, which is held too. For this record DFT relaxed all but the 48 held atoms of the slab's 132 (Zr₃₆O₄₈F₄₈), in a periodic cell of 11.97 by 12.18 Å at 114° (1.33 nm²) that is 27.5 Å high.", "dft": "Plane-wave PAW DFT, with a cutoff of 570 eV (around which the plane waves fade out), the Γ point alone, Gaussian smearing of 0.02 eV and a dipole correction. Each gas is one molecule in a box, at the same cutoff. Structures were converged on r²SCAN+rVV10's own forces, to 0.03 eV/Å unless a doubt says otherwise, by our optimiser, in which a learned potential only chooses the next point. Each energy is then a single point with a search for lower electronic states, magnetic ones included. The values in HSE06-D3(BJ), rev-vdW-DF2, RPBE and ωB97M-V are such single points on r²SCAN+rVV10's structures, and not those methods' own minima or saddles. RPBE has no dispersion term, so can put a state that dispersion binds, as it does a large adsorbed molecule, far too high.", "search": "Paths were searched with the potential PET-MAD (PET-MAD-S 1.6, learned from r²SCAN without spin), with D3(BJ) added. From 45 choices of reacting atoms it relaxed 198 poses with the bonds half made, tried to climb from 40 of them to saddles, and drove the bonds from 20 other starts, and found 30 paths, repeats included. The choices were of these sorts: Ga goes to a terminal F of the same Zr atom; Ga goes to a terminal F that isn't bonded to that Zr atom; Ga goes to a bridging F of the same Zr atom; Ga goes to a bridging F that isn't bonded to that Zr atom. 4 of the lowest paths were then tried in DFT. The record gives one that runs downhill from the gas if there is one, and otherwise the lowest, preferring those without side reactions. Each saddle has a negative curvature in DFT, and was followed down on both sides. A lower path, or another reaction altogether, may exist. Any barrier between the gas and the path's start wasn't searched for in DFT. Where a path's products lie above its saddle, it was ranked mostly by their energy in the potential. The potential also searched for deeper bound states, from about 30 starts in which the ligand had already passed. In r²SCAN+rVV10, none had a rise to the products over 0.1 eV above the path's largest.", "zero_point_terms": "They are harmonic, from the vibrations of 8 atoms at and around the reacting bonds, with all the others held.", "warnings": "The optimiser's points go through the program's interface for dynamics, which can warn of a trajectory's energy whenever the search jumps to an unrelated structure. A real change of electronic state at a given structure shows against its single point, and is then listed as a doubt."}, "known_errors": ["This sort missed our check against the temperatures at which chlorosilanes begin to exchange Cl for F on fluoride powders, which tests only an order. Over 14 cases, the path's highest point over the free reagent in r²SCAN+rVV10 put 16 of 22 like pairs (73%) in the measured order, where the mark was 75% and chance gives 50%. No other reagent or sort of surface was tested. Si(CH₃)₄, which doesn't react, lay above SiCl₄ on 5 of the 5 fluorides that have both values, where the mark was 5 of 6. No single step's measured barrier was found.", "A search with twice the effort and another seed led DFT to a highest saddle or a product over 0.1 eV lower in 8 of 28 repeated cases (by up to 1.19 eV), and to another sort of outcome in 3. On bare oxides alone, it found a lower one in 4 of 7. A finer k-mesh changed 14 cases' energies by 0.003 eV on average (0.4% of their mean size), and by at most 0.01.", "Molecules and crystals passed our check of the changes between like cases, against measured or tabulated enthalpies, which include the vibrations that these energies lack. r²SCAN+rVV10's mean errors, with their shares of the enthalpies' mean size, were 0.17 eV (5%) for 19 sublimations of halides, 0.10 eV (9%) for 13 gaseous dimers and adducts, 0.31 eV (33%) for 9 gas reactions that each exchange two to four F for Cl (half of it from InF₃ alone) and 0.33 eV (35%) for 4 reactions that form gaseous acetylacetonates. In the first two groups its values mostly lie above the enthalpies. On r²SCAN+rVV10's structures the four shares were 4, 8, 50 and 52% in HSE06-D3(BJ); 11, 10, 39 and 46% in rev-vdW-DF2; 43, 42, 41 and 53% in RPBE; 4, 5, 35 and 24% in ωB97M-V.", "Energies are electronic ones, extrapolated to no smearing, with no zero-point, thermal or entropy terms and no spin–orbit coupling. They hold for this slab and coverage, and the slab's size wasn't varied for this case."], "doubts": ["Some of these results are doubtful; see the notes after them."], "reacting_bonds": {"site_and_mechanism": "Ga goes to a bridging F that isn't bonded to that Zr atom", "bonds_to_form": ["Cl136–Zr112", "Ga133–F126"], "bonds_to_break": ["Ga133–Cl136"]}, "outcome": "One saddle was found on the path. The step's largest rise is from the adsorbed complex to the products apart.", "values": [{"quantity": "barrier", "definition": "The energy of the saddle less that of the adsorbed complex. The path itself starts 0.20 eV above the latter, and no barrier between those two was calculated.", "eV": {"r²SCAN+rVV10": 0.69, "HSE06-D3(BJ)": 0.78, "rev-vdW-DF2": 0.73, "RPBE": 0.83, "ωB97M-V": 0.73}, "agreement": "The slab's 4 methods with dispersion span 0.09 eV, or 13% of r²SCAN+rVV10's value.", "zero_point_term_to_add_eV": {"r²SCAN+rVV10": -0.01}}, {"quantity": "saddle's energy from the gas", "definition": "The energy of the saddle less that of the reactants apart. It's negative where the saddle lies below the gas's level.", "eV": {"r²SCAN+rVV10": -0.3, "HSE06-D3(BJ)": -0.36, "rev-vdW-DF2": 0.04, "RPBE": 1.19, "ωB97M-V": -0.29}, "agreement": "The slab's 4 methods with dispersion disagree on the sign, and span 0.40 eV, or 133% of r²SCAN+rVV10's value. RPBE, without dispersion, has the opposite sign to r²SCAN+rVV10.", "zero_point_term_to_add_eV": {"r²SCAN+rVV10": 0.01}}, {"quantity": "reverse barrier", "definition": "The energy of the saddle less that of the path's end.", "eV": {"r²SCAN+rVV10": 0.31, "HSE06-D3(BJ)": 0.32, "rev-vdW-DF2": 0.27, "RPBE": 0.18, "ωB97M-V": 0.31}, "agreement": "The slab's 4 methods with dispersion span 0.05 eV, or 16% of r²SCAN+rVV10's value.", "zero_point_term_to_add_eV": {"r²SCAN+rVV10": -0.01}}, {"quantity": "largest rise", "definition": "Each method's own largest rise from one state to a later one, between the reactants and the products, among the states that it calculated. In r²SCAN+rVV10 it's from the adsorbed complex to the products apart.", "eV": {"r²SCAN+rVV10": 1.75, "HSE06-D3(BJ)": 1.84, "rev-vdW-DF2": 1.43, "RPBE": 1.19, "ωB97M-V": 1.79}, "agreement": "The slab's 4 methods with dispersion span 0.41 eV, or 23% of r²SCAN+rVV10's value.", "zero_point_term_to_add_eV": {"r²SCAN+rVV10": -0.04}}, {"quantity": "adsorption energy", "definition": "The energy of the adsorbed complex less that of the reactants apart. It's negative where the gas binds. That state is a chemically bound adduct, with Ga133–F128 formed. Only places near the reacting sites were searched.", "eV": {"r²SCAN+rVV10": -0.99, "HSE06-D3(BJ)": -1.14, "rev-vdW-DF2": -0.69, "RPBE": 0.36, "ωB97M-V": -1.02}, "agreement": "The slab's 4 methods with dispersion agree on the sign, and span 0.45 eV, or 45% of r²SCAN+rVV10's value. RPBE, without dispersion, has the opposite sign to r²SCAN+rVV10.", "zero_point_term_to_add_eV": {"r²SCAN+rVV10": 0.03}}, {"quantity": "reaction energy", "definition": "The energy of the products apart less that of the reactants apart. It's negative where the step releases energy. The surface after was relaxed from this path's end, and may not be in its lowest form.", "eV": {"r²SCAN+rVV10": 0.75, "HSE06-D3(BJ)": 0.7, "rev-vdW-DF2": 0.74, "RPBE": 0.88, "ωB97M-V": 0.77}, "agreement": "The slab's 4 methods with dispersion agree on the sign, and span 0.07 eV, or 9% of r²SCAN+rVV10's value. RPBE, without dispersion, has the same sign as r²SCAN+rVV10.", "zero_point_term_to_add_eV": {"r²SCAN+rVV10": -0.01}}, {"quantity": "reaction energy before anything leaves", "definition": "The energy of the path's end less that of the reactants apart.", "eV": {"r²SCAN+rVV10": -0.61, "HSE06-D3(BJ)": -0.68, "rev-vdW-DF2": -0.23, "RPBE": 1.0, "ωB97M-V": -0.6}, "agreement": "The slab's 4 methods with dispersion agree on the sign, and span 0.45 eV, or 74% of r²SCAN+rVV10's value. RPBE, without dispersion, has the opposite sign to r²SCAN+rVV10.", "zero_point_term_to_add_eV": {"r²SCAN+rVV10": 0.02}}, {"quantity": "desorption energy of what leaves", "definition": "The energy of the products apart less that of the path's end. It includes the surface's relaxation afterwards, and no barrier to it was searched for.", "eV": {"r²SCAN+rVV10": 1.36, "HSE06-D3(BJ)": 1.39, "rev-vdW-DF2": 0.97, "RPBE": -0.12, "ωB97M-V": 1.37}, "agreement": "The slab's 4 methods with dispersion agree on the sign, and span 0.42 eV, or 31% of r²SCAN+rVV10's value. RPBE, without dispersion, has the opposite sign to r²SCAN+rVV10.", "zero_point_term_to_add_eV": {"r²SCAN+rVV10": -0.03}}], "rate_constants": {"about": "log₁₀ of rates in s⁻¹ over one saddle at one site, by harmonic transition-state theory. Each takes its method's energies, and r²SCAN+rVV10's quantum vibrations of the atoms that the zero-point terms cover, with those under 50 cm⁻¹ raised to that. The spread is that of the methods with dispersion. It isn't the whole error, since tunnelling, other paths, anharmonic motion and the other atoms' entropy are left out. None is given where a barrier is too low for the theory, or from a molecule that the method binds by under 3kT. They haven't been checked against measurements, and aren't rates of growth or etching.", "tables": [{"of": "From the gas over the saddle. It's for a free site and an ideal gas at 1 Torr, and holds while adsorbed molecules mostly desorb again. None is given where they would mostly fill the site. The products lie above this saddle, so the whole step can be far slower.", "rates": [{"celsius": 150, "log10_per_second": {"r²SCAN+rVV10": 3.3, "HSE06-D3(BJ)": null, "rev-vdW-DF2": -0.8, "RPBE": -14.5, "ωB97M-V": 3.1}}, {"celsius": 250, "log10_per_second": {"r²SCAN+rVV10": 2.8, "HSE06-D3(BJ)": 3.3, "rev-vdW-DF2": -0.5, "RPBE": -11.6, "ωB97M-V": 2.7}, "spread_in_decades": 3.8}, {"celsius": 350, "log10_per_second": {"r²SCAN+rVV10": 2.4, "HSE06-D3(BJ)": 2.9, "rev-vdW-DF2": -0.3, "RPBE": -9.6, "ωB97M-V": 2.3}, "spread_in_decades": 3.2}]}, {"of": "From the adsorbed complex over the saddle. The molecule can desorb instead, so this doesn't rank gases by how readily they react. The products lie above this saddle, so the whole step can be far slower.", "rates": [{"celsius": 150, "log10_per_second": {"r²SCAN+rVV10": 4.3, "HSE06-D3(BJ)": 3.3, "rev-vdW-DF2": 3.8, "RPBE": null, "ωB97M-V": 3.8}, "spread_in_decades": 1.0}, {"celsius": 250, "log10_per_second": {"r²SCAN+rVV10": 5.8, "HSE06-D3(BJ)": 5.0, "rev-vdW-DF2": 5.5, "RPBE": null, "ωB97M-V": 5.5}, "spread_in_decades": 0.8}, {"celsius": 350, "log10_per_second": {"r²SCAN+rVV10": 6.9, "HSE06-D3(BJ)": 6.2, "rev-vdW-DF2": 6.6, "RPBE": null, "ωB97M-V": 6.6}, "spread_in_decades": 0.7}]}, {"of": "Backwards from the path's end over the saddle. The molecule can desorb instead, so this doesn't rank gases by how readily they react.", "rates": [{"celsius": 150, "log10_per_second": {"r²SCAN+rVV10": 8.8, "HSE06-D3(BJ)": 8.6, "rev-vdW-DF2": 9.3, "RPBE": null, "ωB97M-V": 8.7}, "spread_in_decades": 0.7}, {"celsius": 250, "log10_per_second": {"r²SCAN+rVV10": 9.5, "HSE06-D3(BJ)": 9.3, "rev-vdW-DF2": 9.9, "RPBE": null, "ωB97M-V": 9.4}, "spread_in_decades": 0.6}, {"celsius": 350, "log10_per_second": {"r²SCAN+rVV10": 9.9, "HSE06-D3(BJ)": 9.8, "rev-vdW-DF2": 10.3, "RPBE": null, "ωB97M-V": 9.9}, "spread_in_decades": 0.5}]}]}, "notes": ["The bond Ga133–F126 is already made at the path's start, so the reagent is chemically bound there, and any barrier to that bond's forming is unknown."], "states": {"about": "All of these are r²SCAN+rVV10's, unless a key names another method. An atom's number is its place in the cell, and a bonded neighbour is any atom within about 1.3 times the sum of the covalent radii, which at a saddle can be a mere contact. Energies count from the surface before the step, with any arriving gas far away. An imaginary wavenumber is from DFT's curvature along a direction that the optimiser's model gave, so its size is a lower limit. A slab's gap and edges are those of the whole thin slab at its k-points, surface states and underside included, so they aren't the material's own. Where a molecule has no bound empty level, its LUMO is a state of its box. The dipole is the whole cell's, and is positive where its positive end is on top.", "in_order": [{"state": "the surface before the step", "is": "a minimum", "bonded_neighbours_Å": {"Zr112": "F131 1.89, F102 2.20, F118 2.23, F121 2.33, F117 2.41, O109 2.03, O88 2.17, O86 2.19", "F126": "Zr105 2.01, Zr108 2.37"}, "bader_charges_e": {"Zr112": 2.78, "F126": -0.72}, "gap_eV": {"r²SCAN+rVV10": 4.72, "HSE06-D3(BJ)": 5.87}, "band_edges_from_the_vacuum_eV": {"r²SCAN+rVV10": {"highest_filled": -9.63, "lowest_empty": -4.91}, "HSE06-D3(BJ)": {"highest_filled": -10.51, "lowest_empty": -4.64}}, "dipole_e_Å": 0.02}, {"state": "the arriving gas", "is": "a molecule of GaCl₃", "lengths_Å": {"Ga133–Cl136": 2.1}, "bonded_neighbours_Å": {"Ga133": "Cl136 2.10, Cl135 2.10, Cl134 2.10", "Cl136": "Ga133 2.10"}, "bader_charges_e": {"Ga133": 1.61, "Cl136": -0.54}, "homo_lumo_gap_eV": {"r²SCAN+rVV10": 5.66, "HSE06-D3(BJ)": 6.6}}, {"state": "the adsorbed complex", "is": "a minimum off the path, the lowest that was found with the gas whole, which may lie at another site", "energy_eV": -0.99, "lengths_Å": {"Ga133–Cl136": 2.22, "Ga133–F128": 1.98, "Cl136–Zr103": 2.88}, "bonded_neighbours_Å": {"Zr103": "O109 1.96, O82 2.04, O91 2.32, F124 2.06, F115 2.07, F94 2.14, F100 2.40, Cl136 2.88", "F128": "Ga133 1.98, Zr107 2.04", "Ga133": "F128 1.98, Cl134 2.10, Cl135 2.11, Cl136 2.22", "Cl136": "Ga133 2.22, Zr103 2.88"}, "bader_charges_e": {"Zr103": 2.74, "F128": -0.75, "Ga133": 1.73, "Cl136": -0.6, "sum over the atoms from the gas": 0.06}, "gap_eV": {"r²SCAN+rVV10": 3.19, "HSE06-D3(BJ)": 4.14}, "dipole_e_Å": -0.25, "other_bonds_since_the_reactants": "Zr103–Cl136 and F128–Ga133 formed, and Zr107–F125 parted"}, {"state": "the path's start", "is": "a minimum", "energy_eV": -0.79, "lengths_Å": {"Cl136–Zr112": 2.65, "Ga133–F126": 1.93, "Ga133–Cl136": 2.27}, "other_bonds_since_the_reactants": "Zr104–F129 and Zr108–F131 formed, and Zr108–F126, Zr108–F129 and Zr112–F131 parted"}, {"state": "the saddle", "is": "a saddle", "energy_eV": -0.3, "lengths_Å": {"Cl136–Zr112": 2.46, "Ga133–F126": 1.91, "Ga133–Cl136": 2.74}, "angles_deg": {"Ga133–Cl136–Zr112": 118, "Cl136–Ga133–F126": 90}, "imaginary_wavenumber_per_cm": 65, "bonded_neighbours_Å": {"Zr112": "O109 2.02, O86 2.13, O88 2.14, F102 2.20, F118 2.22, F121 2.34, F117 2.39, Cl136 2.46", "F126": "Ga133 1.91, Zr105 2.08", "Ga133": "F126 1.91, F131 2.04, Cl134 2.12, Cl135 2.12, Cl136 2.74", "Cl136": "Zr112 2.46, Ga133 2.74"}, "bader_charges_e": {"Zr112": 2.72, "F126": -0.75, "Ga133": 1.82, "Cl136": -0.59}, "gap_eV": {"r²SCAN+rVV10": 3.06, "HSE06-D3(BJ)": 4.02}, "dipole_e_Å": -0.19, "other_bonds_since_the_reactants": "Zr104–F129, Zr108–F131 and F131–Ga133 formed, and Zr108–F126 and Zr112–F131 parted"}, {"state": "the path's end", "is": "a minimum", "energy_eV": -0.61, "lengths_Å": {"Cl136–Zr112": 2.37, "Ga133–F126": 1.9, "Ga133–Cl136": 3.69}, "bonded_neighbours_Å": {"Zr112": "O109 2.02, O88 2.16, O86 2.16, F102 2.22, F118 2.22, F117 2.35, F121 2.44, Cl136 2.37", "F126": "Ga133 1.90, Zr105 2.11", "Ga133": "F131 1.89, F126 1.90, Cl135 2.09, Cl134 2.10", "Cl136": "Zr112 2.37"}, "bader_charges_e": {"Zr112": 2.69, "F126": -0.76, "Ga133": 1.84, "Cl136": -0.56}, "gap_eV": {"r²SCAN+rVV10": 3.51, "HSE06-D3(BJ)": 4.45}, "dipole_e_Å": -0.04, "other_bonds_since_the_reactants": "Zr104–F129, Zr108–F131 and F131–Ga133 formed, and Zr108–F126 and Zr112–F131 parted"}, {"state": "the surface after the step", "is": "a minimum", "lengths_Å": {"Cl136–Zr112": 2.36}, "bonded_neighbours_Å": {"Zr112": "O109 2.02, O88 2.17, O86 2.20, F102 2.20, F118 2.23, F121 2.38, F117 2.39, Cl136 2.36", "Cl136": "Zr112 2.36"}, "bader_charges_e": {"Zr112": 2.69, "Cl136": -0.55}, "gap_eV": {"r²SCAN+rVV10": 3.66, "HSE06-D3(BJ)": 4.62}, "band_edges_from_the_vacuum_eV": {"r²SCAN+rVV10": {"highest_filled": -8.6, "lowest_empty": -4.95}, "HSE06-D3(BJ)": {"highest_filled": -9.28, "lowest_empty": -4.67}}, "dipole_e_Å": 0.0, "other_bonds_since_the_reactants": "Zr105–F131 and Zr108–F131 formed, and Zr112–F131 parted"}, {"state": "the leaving gas", "is": "a molecule of GaCl₂F", "lengths_Å": {"Ga133–F126": 1.73}, "bonded_neighbours_Å": {"F126": "Ga133 1.73", "Ga133": "F126 1.73, Cl135 2.09, Cl134 2.09"}, "bader_charges_e": {"F126": -0.7, "Ga133": 1.76}, "homo_lumo_gap_eV": {"r²SCAN+rVV10": 5.87, "HSE06-D3(BJ)": 6.82}}]}, "structures": {"about": "Positions in Å of the reacting groups and the atoms that hold them, with the vacuum along +z. The minima and saddles are r²SCAN+rVV10's. The slab is periodic in its plane, so two bonded atoms may be printed a cell apart.", "the path's start": "Zr105 -1.26 7.12 14.68; Zr112 -1.40 3.43 15.04; F126 -0.55 6.89 16.61; F131 1.47 4.96 16.30; Ga133 -0.88 6.05 18.33; Cl134 0.86 6.37 19.44; Cl135 -2.82 6.73 18.80; Cl136 -1.03 3.91 17.62", "the saddle": "Zr105 -1.23 7.10 14.68; Zr112 -1.41 3.39 15.07; F126 -0.75 7.13 16.70; F131 1.12 5.47 16.58; Ga133 0.09 6.25 18.16; Cl134 1.84 7.23 18.84; Cl135 -1.43 6.24 19.64; Cl136 -1.11 3.88 17.46", "the path's end": "Zr105 -1.23 7.11 14.71; Zr112 -1.41 3.40 15.09; F126 -0.81 7.13 16.78; F131 1.19 5.61 16.70; Ga133 0.53 6.73 18.07; Cl134 1.76 8.43 18.27; Cl135 -0.22 5.76 19.75; Cl136 -1.34 3.62 17.44"}, "notes_on_the_results": {"doubts": ["By the path's start, Zr104–F129 formed too. The equation doesn't show that, and the energies include it.", "At the path's start F129 has already moved 2.2 Å, and bonded to a new metal atom. That move's saddle wasn't sought, and may be the higher one.", "DFT also converged a saddle 0.23 eV lower, on a proposed path that it didn't follow. That may belong to only a part of the step or lead to a poorer product, or the barrier may be that much lower.", "In the adsorbed complex, from which the barrier counts, the gas is bonded to Zr103 and F128 and not to the reacting site. In r²SCAN+rVV10 0.20 eV of that value is its move from there to the path's start."]}, "run_times": ["search for a molecule's low forms with the learned potential OrbMol-v2, 2 runs (4 atoms): 10 to 20 s each on 8 vCPUs (AMD EPYC, Intel Xeon).", "search for the step's paths with the learned potential PET-MAD and D3(BJ) (136 atoms): 4,239 s on 16 vCPUs (AMD EPYC).", "r²SCAN+rVV10 relaxation, with the learned potential PET-MAD choosing the steps, 12 runs (132 to 136 atoms): 41 to 268 s each on 16 vCPUs (AMD EPYC, Intel Xeon).", "r²SCAN+rVV10 single point, with a search for lower electronic states, 15 runs (132 to 136 atoms): 85 to 224 s each on 16 vCPUs (AMD EPYC, AMD EPYC 9755, Intel Xeon).", "r²SCAN+rVV10 relaxation of a molecule in the DFT code, with the learned potential PET-MAD choosing the steps, 3 runs (4 atoms): 35 to 69 s each on 8 vCPUs (AMD EPYC, Intel Xeon).", "r²SCAN+rVV10 single point of a molecule in the DFT code, with a search for lower electronic states, 5 runs (4 atoms): 28 to 58 s each on 8 vCPUs (AMD EPYC, AMD EPYC 9755, Intel Xeon).", "r²SCAN+rVV10 search for saddles and their ends in the DFT code, with the learned potential PET-MAD choosing the steps (136 atoms): 967 s on 16 vCPUs (Intel Xeon).", "rev-vdW-DF2 single point of a molecule in the DFT code, with a search for lower electronic states, 4 runs (4 atoms): 19 to 77 s each on 8 vCPUs (AMD EPYC, Intel Xeon).", "RPBE single point of a molecule in the DFT code, with a search for lower electronic states, 4 runs (4 atoms): 12 to 36 s each on 8 vCPUs (AMD EPYC, Intel Xeon).", "HSE06-D3(BJ) single point of a molecule in the DFT code, with a search for lower electronic states, 4 runs (4 atoms): 21 to 34 s each on 8 vCPUs (AMD EPYC, AMD EPYC 9755).", "ωB97M-V single point of a molecule in the DFT code, with a search for lower electronic states, 4 runs (4 atoms): 53 to 173 s each on 8 vCPUs (AMD EPYC, Intel Xeon).", "rev-vdW-DF2 single point, with a search for lower electronic states, 3 runs (132 atoms): 43 to 47 s each on 16 vCPUs (AMD EPYC).", "RPBE single point, with a search for lower electronic states, 3 runs (132 atoms): 34 to 40 s each on 16 vCPUs (AMD EPYC).", "HSE06-D3(BJ) single point, with a search for lower electronic states, 3 runs (132 atoms): 19 to 21 s each on one H200.", "ωB97M-V single point, with a search for lower electronic states, 3 runs (132 atoms): 42 to 47 s each on one H200.", "rev-vdW-DF2 single points on 4 structures in the DFT code, with a search for lower electronic states (136 atoms): 387 s on 16 vCPUs (AMD EPYC 9755).", "RPBE single points on 4 structures in the DFT code, with a search for lower electronic states (136 atoms): 155 s on 16 vCPUs (AMD EPYC).", "HSE06-D3(BJ) single points on 4 structures in the DFT code, with a search for lower electronic states (136 atoms): 75 s on one H100.", "ωB97M-V single points on 4 structures in the DFT code, with a search for lower electronic states (136 atoms): 212 s on one H100.", "r²SCAN+rVV10 force constants by finite differences in the DFT code, 5 runs (132 to 136 atoms): 341 to 3,661 s each on 16 vCPUs (AMD EPYC, Intel Xeon).", "r²SCAN+rVV10 force constants by finite differences in the DFT code, 2 runs (4 atoms): 99 to 115 s each on 8 vCPUs (AMD EPYC, AMD EPYC 9755).", "search for bound states with the learned potential PET-MAD and D3(BJ) (136 atoms): 227 s on 16 vCPUs (Intel Xeon).", "search for low forms with the learned potential PET-MAD and D3(BJ) (132 atoms): 1,340 s on 16 vCPUs (Intel Xeon).", "r²SCAN+rVV10 relaxation of a molecule in the DFT code, with the learned potential OrbMol-v2 choosing the steps, 2 runs (4 atoms): 14 to 19 s each on 16 vCPUs (AMD EPYC)."]}